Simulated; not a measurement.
{"formula": "KPH2Cl8", "space_group": "P-1", "property": "effective masses", "method": {"name": "r²SCAN+rVV10 without spin–orbit coupling or phonons, as the bare bands' conductivity masses, averaged over each edge's carriers at 300 K", "program": "The DFT code and BoltzTraP2 26.3.1"}, "notes": ["A carrier's mass is the harmonic mean over directions.", "The distance to the next band is the least at one k-point, among the states within 0.1 eV of the edge.", "Coordinates of k are in the reciprocal axes of the conventional cell.", "The remaining notes are on the crystal's structure and ground state.", "The gap of a halide in r²SCAN+rVV10 is typically 25 to 35% too narrow, by our tests."], "caution": "Some of these results are doubtful; see the notes after them.", "values": {"electron_mass_mₑ": 3.1, "electron_masses_by_direction_mₑ": {"at 20° from [10−1]": 2.0, "at 23° from [1−10]": 2.6, "at 17° from [110]": 12}, "electron_density_of_states_mass_mₑ": 4.0, "effective_density_of_conduction_states_at_300_K_per_cm3": 2e+20, "conduction_bottom_at": "Γ", "distance_to_the_next_conduction_band_eV": 3.28, "hole_mass_mₑ": 5.2, "hole_masses_by_direction_mₑ": {"at 5° from a": 2.5, "at 20° from the normal to the ab plane": 7.1, "at 17° from [011]": 29}, "hole_density_of_states_mass_mₑ": 7.7, "effective_density_of_valence_states_at_300_K_per_cm3": 5.4e+20, "valence_top_at": "near k = (−0.43, 0.21, 0.63)", "distance_to_the_next_valence_band_eV": 0.11}, "structure": {"cell": {"a": 6.007, "b": 6.187, "c": 8.221, "alpha": 61.35, "beta": 91.03, "gamma": 82.99}, "sites": [["K", "1a", 0, 0, 0], ["P", "1b", 0, 0, 0.5], ["H", "2i", 0.6112, 0.5204, 0.2761], ["Cl", "2i", 0.2853, 0.0181, 0.6497], ["Cl", "2i", 0.0978, 0.2911, 0.2445], ["Cl", "2i", 0.1999, 0.7227, 0.4489], ["Cl", "2i", 0.4581, 0.3126, 0.8949]], "relaxed_in": "r²SCAN+rVV10", "starting_structure": "a calculated one from the Alexandria database"}, "ground_state": {"method": "r²SCAN+rVV10", "program": "dft", "energy_above_hull_meV_per_atom": 33, "magnetic_order": "none"}, "notes_on_the_results": {"notes": ["The remaining notes are on the crystal's structure and ground state.", "The crystal's relaxation moved far from the starting structure.", "The crystal's strongest bonds, judged by their lengths, formed chains before its relaxation, and now form a three-dimensional network."], "on_the_method": {"known_error": "We have no test on bands as narrow as its electrons' and holes', whose masses depend strongly on the functional, and whose real carriers often hop as small polarons."}}, "run_times": {"this_property": ["r²SCAN+rVV10 single point with band energies, 5 runs (12 atoms, 36 k-points): from 7 s (bands at 101 k-points) to 23 s (bands at 300 k-points) on 16 vCPUs (Intel Xeon), summing to 58 s.", "r²SCAN+rVV10 single point with band energies (12 atoms, 36 k-points, bands at 1 k-point): 11 s on 4 vCPUs (Intel Xeon).", "BoltzTraP2, band interpolation and Boltzmann transport (12 atoms, 5 bands, 475 irreducible k-points): 7 s on 4 vCPUs (Intel Xeon).", "Together these used 17 vCPU-minutes."]}}